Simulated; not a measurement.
{"formula": "MoCr22C6", "space_group": "Fm-3m", "property": "a calculation that gave no result", "of": {"calculation": "small strains"}, "method": {"name": "small strains, for the crystal as relaxed in r²SCAN", "program": "The DFT code for the ground state"}, "notes": ["The remaining notes are on the crystal's structure and ground state.", "r²SCAN puts the magnetic metals Cr, Fe and Co too low in energy beside many of their compounds, so one that has been made can seem unstable, most of all where that element is among its competing phases.", "r²SCAN can give a metal moments that are too large, or that the real one lacks, and can choose the wrong order."], "caution": "The crystal's structure or ground state is in some doubt; see the notes after the results.", "structure": {"cell": {"a": 10.717}, "sites": [["Mo", "4a", 0, 0, 0], ["Cr", "8c", 0.25, 0.25, 0.25], ["Cr", "32f", 0.3826, 0.3826, 0.3826], ["Cr", "48h", 0, 0.1716, 0.1716], ["C", "24e", 0.2729, 0, 0]], "relaxed_in": "r²SCAN", "starting_structure": "a calculated one from the Materials Project"}, "ground_state": {"method": "r²SCAN", "program": "dft", "energy_above_hull_meV_per_atom": 128, "magnetic_order": "antiferromagnetic"}, "notes_on_the_results": {"notes": ["A strained cell's electrons did not reach self-consistency.", "The remaining notes are on the crystal's structure and ground state.", "In its magnetic order, a distortion strains the crystal by up to 0.5% and shifts atoms by up to 0.04 Å, which is averaged out in the structure that is given."]}, "run_times": {"this_calculation": ["r²SCAN relaxation in a fixed cell for the elastic constants (29 atoms, 6×6×6 k-mesh, spin-polarised, 5 steps): 5.2 min on 16 vCPUs (AMD EPYC).", "r²SCAN relaxation in a fixed cell for the elastic constants, with its SCF unconverged, 4 runs (29 atoms, 6×6×6 k-mesh, spin-polarised): from 78 min (5 steps) to 2.4 h (3 steps) on 16 vCPUs, summing to 7.6 h.", "Together these used 122 vCPU-hours."]}}